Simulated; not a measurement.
{"fragment": "SiBrCl3", "formula": "SiBrCl3", "face": "ZrSi₂(021)", "about": "Part of a network of reactions for the thermal atomic layer deposition of ZrSi2 on itself. The slab was cut from the crystal at rev-vdW-DF2's lattice (a = 3.698, b = 14.789, c = 3.674 Å), and is 8.9 Å thick, with its lowest 56% of atoms held and Si outermost. In rev-vdW-DF2 it had the lowest surface energy, by only 2.8%, of 36 endings of 9 low-index faces that aren't polar, each in its smallest cell, at chemical potentials midway between those of the film's equilibria with its two neighbouring solids. In rev-vdW-DF2's tests of this slab with Cl, CO and an adatom, a finer k-mesh than the energies' moved an energy of adsorption by up to 0.02 eV (1.3%), a wider cell (where the site was the same) by 0.03 eV (2.3%), and more held layers by 0.10 eV (7.1%), where the percentages are of those energies' mean size. By rev-vdW-DF2's static energies this ending would take up more Si even at the film's Si-poor limit, so a lone fragment here binds to a face that would probably be partly covered.", "method": "Plane-wave PAW DFT. rev-vdW-DF2 made the structures and vibrations, from starts that learned potentials proposed, and r²SCAN+rVV10, optB88-vdW and RPBE are single points on those structures. optB88-vdW is close kin to rev-vdW-DF2, so their agreement shows little, and RPBE has no dispersion, so it binds large fragments too weakly. A star marks what is adsorbed. Each fragment is alone in its cell on a clean face, where a film that grows is crowded and rough. Energies are electronic, with no zero-point energy unless they say so. The slab is Zr18Si36, with its lowest 30 atoms held, in a cell of 0.92 nm² by 27.5 Å, with a dipole correction. Its k-mesh is 2×2 shifted for structures and 3×3 for energies, which are extrapolated from a Gaussian smearing of 0.2 eV. Each energy had a search for lower electronic states. rev-vdW-DF2's also tested for a magnet, and the other methods have spin only where it found one. Free molecules and solids were relaxed in rev-vdW-DF2 too, in cells and meshes of their own, and each method has one cutoff for them and the slab. Atoms count as bonded within 1.22 times the sum of their covalent radii plus 0.1 Å, and hollows of different stacking aren't told apart. Wavenumbers are with the slab held still, so by the reduced mass the stretch of a bond to one of its atoms is too low, by up to about half where that atom is much the lighter.", "search": "The learned potential PET-MAD relaxed 112 starts, which were made by bringing the free molecule down onto the face, so a form that lies behind a barrier isn't among them. It then tried 96 changes to the lowest. Another learned potential relaxed 144 more starts. DFT relaxed 5 of the proposed structures.", "known_errors": ["Against 9 binding energies of H, O and small molecules on Ru, Rh and Ir, derived from measurements, the mean absolute error was 0.33 eV (29% of the mean size) in rev-vdW-DF2, 0.49 (43%) in r²SCAN+rVV10, 0.33 (29%) in optB88-vdW and 0.29 (25%) in RPBE. In rev-vdW-DF2, all of them were too strong. RPBE's error is mostly that of NH₃ and two alkanes, which it binds too weakly or not at all. In rev-vdW-DF2, 7 differences between them of over 0.2 eV (0.61 on average) were 25% off, and 100% had the right sign. So rev-vdW-DF2 missed our pass mark (0.2 eV and 25%, with differences under 50% off and 85% right in sign). Trends between faces are barely tested. No measured case had a halogen, a precursor or a large ligand, or was on Mo or a compound.", "A random 75 early fragments were searched again, about three times as hard and from another seed. In rev-vdW-DF2 that found a state over 0.1 eV lower (3% of a mean formation energy) in 6 of them, by at most 0.8 eV. The larger ones among them had had about 50 to 65 starts on PET-MAD, where later ones have 112."], "adsorption_energy_eV": {"reaction": "SiBrCl3(g) → SiBrCl3*", "rev-vdW-DF2": -0.4, "r²SCAN+rVV10": -0.42, "optB88-vdW": -0.51, "RPBE": 0.25, "range": "0.76 eV, 192% of their mean size (0.11 eV without RPBE)", "signs": "differ, but only by RPBE's"}, "formation_energy_eV": {"reaction": "3 HCl(g) + SiH4(g) + HBr(g) → SiBrCl3* + 4 H2(g)", "rev-vdW-DF2": -3.51, "r²SCAN+rVV10": -3.68, "optB88-vdW": -3.72, "RPBE": -2.46, "range": "1.26 eV, 38% of their mean size (0.21 eV without RPBE)", "signs": "agree"}, "desorption": {"about": "Whole, by detailed balance with an ideal gas, assuming that every collision sticks with no barrier, on 15 sites a nm². It may react sooner. The adsorbate's atoms vibrate harmonically on a rigid slab, with imaginary modes and those under 50 cm⁻¹ raised to that, which understates the entropy of what is loosely bound.", "°C": [200, 300, 400], "rev-vdW-DF2_zero_point_change_on_adsorbing_eV": 0.02, "free_energy_of_adsorption_at_10_Pa_eV": {"rev-vdW-DF2": [0.86, 1.11, 1.35], "r²SCAN+rVV10": [0.84, 1.09, 1.33], "optB88-vdW": [0.75, 0.99, 1.24]}, "log10_rate_constant_per_s": {"rev-vdW-DF2": [12.9, 13.4, 13.8], "r²SCAN+rVV10": [12.7, 13.3, 13.7], "optB88-vdW": [11.7, 12.4, 12.9], "range": [1.2, 1.0, 0.9]}, "unbound_at_this_structure_or_too_weakly_bound_for_a_rate_in": ["RPBE"]}, "in_rev-vdW-DF2": {"bonded": "no bond to the slab", "bonds_to_the_slab_Å": "none, and the nearest contact is 3.82 Å", "own_bonds_Å": {"Cl1–Si2": 2.04, "Si2–Cl3": 2.04, "Si2–Cl4": 2.04, "Si2–Br5": 2.21}, "bader_charge_e": -0.06, "bader_charges_e": {"Cl1": -0.71, "Si2": 2.77, "Cl3": -0.73, "Cl4": -0.73, "Br5": -0.65}, "work_function_eV": {"clean": 4.95, "with_it": 4.81}, "largest_move_of_a_slab_atom_Å": 0.04, "wavenumbers_cm-1": "6 11 16 24 30 33 120 122 175 186 191 339 508 577 586", "structure_Å": "Cl1 0.00 0.00 5.66; Si2 -0.19 -0.08 3.63; Cl3 -1.44 1.41 3.02; Cl4 -0.96 -1.89 3.10; Br5 1.80 0.19 2.70"}, "run_times": ["a search for a fragment's poses with the learned potential PET-MAD (59 atoms): 334 s on 16 vCPUs (AMD EPYC).", "relaxations with a learned potential, and not DFT (59 atoms): 12 s on one shared H100.", "rev-vdW-DF2 relaxation of a slab, 6 runs (54 to 59 atoms): 18 to 192 s each on 16 vCPUs (AMD EPYC, Intel Xeon).", "rev-vdW-DF2 single point on a slab, with a search for lower electronic states, 3 runs (54 to 59 atoms): 10 to 330 s each on 16 vCPUs (AMD EPYC, Intel Xeon).", "r²SCAN+rVV10 single point on a slab, with a search for lower electronic states, 2 runs (54 to 59 atoms): 227 to 235 s each on 16 vCPUs (Intel Xeon).", "optB88-vdW single point on a slab, with a search for lower electronic states, 2 runs (54 to 59 atoms): 37 to 75 s each on 16 vCPUs (Intel Xeon).", "RPBE single point on a slab, with a search for lower electronic states, 2 runs (54 to 59 atoms): 26 to 42 s each on 16 vCPUs (AMD EPYC, Intel Xeon).", "rev-vdW-DF2 force constants of an adsorbate by finite differences in the DFT code (59 atoms): 234 s on 16 vCPUs (AMD EPYC)."]}